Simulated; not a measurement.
{"formula": "CsAcVS4", "space_group": "P2_1/m", "property": "orbital make-up of the electronic states", "method": {"name": "r²SCAN+rVV10, with Löwdin's projections of the states", "program": "our DFT code", "known_error": "In our tests on 61 crystals, our DFT code and VASP agreed within 0.05 eV on a centre and 1 point on a share nine times in ten, but another choice of orbitals often changes a share by 10 to 60% of itself, and typically moves a centre by 0.1 eV, or by 0.3 for an early metal's d and 0.7 for a metal's p."}, "notes": ["Our DFT code projects the states on free atoms' orbitals, made orthogonal by Löwdin's method, and our own script averages over energy, so counts and shares are approximate.", "A shell's centre is the mean energy of the middle 80% of its filled states, over all its element's atoms, and its marks are the means around their 10% and 90% points. Its count includes its share of the bonds, so a formally empty shell has one too.", "Energies are from the valence-band top, and states are counted down to −12 eV, or −17 for Cs 5p, Ac 6d, V 3d and S 3p. A shell may have gaps between its marks, so its centre is a mean and needn't be a level. Weight in a distant band can pull a mark far out, and the centre too.", "The shares of the highest filled and the lowest empty state are means over any states that are degenerate with them. Those within 0.3 eV can differ, since a flatter band nearby can outweigh that state.", "The rest of the states lies in shells that aren't named, such as most elements' outer s, or in no orbital, as between the atoms. Most metals' empty p shells aren't projected on, so their neighbours' counts and shares take in part of that weight.", "The empty d shell of Cs isn't projected on, so the other atoms' shares take in part of that weight.", "The d shell of Ac is wide enough to take in part of the neighbours' states, so its weight in the filled states can be too high.", "The f shell of Ac is empty in the free atom, so its count is mixed in from other states, and its weight in the filled states depends much on the projection.", "These states are calculated without spin–orbit coupling, which would split Cs 5p.", "The remaining notes are on the crystal's structure and ground state.", "Without a U, the gap in r²SCAN+rVV10 of a compound with moments on an open d shell can be several times too narrow.", "r²SCAN+rVV10 can choose the wrong magnetic order, or give one to a crystal that really has none."], "caution": "The crystal's structure or ground state is in some doubt; see the notes after the results.", "values": {"filled_shells": {"Cs 5p": {"electrons_per_atom": 6.0, "centre_eV": -8.79, "lower_mark_eV": -8.9, "upper_mark_eV": -8.6}, "Ac 6d": {"electrons_per_atom": 1.8, "centre_eV": null, "lower_mark_eV": null, "upper_mark_eV": -2.3}, "Ac 5f": {"electrons_per_atom": 0.4, "centre_eV": -3.05, "lower_mark_eV": -4.4, "upper_mark_eV": -1.9}, "V 3d": {"electrons_per_atom": 3.7, "centre_eV": -3.13, "lower_mark_eV": null, "upper_mark_eV": -0.2}, "S 3p": {"electrons_per_atom": 4.7, "centre_eV": -3.2, "lower_mark_eV": -4.4, "upper_mark_eV": -2.1}}, "shares_within_0.3_eV_of_the_valence_band_top_percent": {"V 3d": 63, "S 3p": 28, "Ac 6d": 4, "Ac 5f": 1, "the rest": 4}, "shares_within_0.3_eV_of_the_conduction_band_bottom_percent": {"V 3d": 67, "S 3p": 22, "Ac 6d": 4, "Ac 5f": 2, "the rest": 4}, "shares_of_the_highest_filled_state_percent": {"V 3d": 62, "S 3p": 32, "Ac 6d": 3, "Ac 5f": 1, "the rest": 2}, "shares_of_the_lowest_empty_state_percent": {"V 3d": 68, "S 3p": 21, "Ac 6d": 4, "Ac 5f": 2, "the rest": 5}}, "structure": {"cell": {"a": 6.866, "b": 6.784, "c": 9.431, "beta": 108.38}, "sites": [["Cs", "2e", 0.2285, 0.25, 0.4373], ["Ac", "2e", 0.2669, 0.25, 0.9521], ["V", "2e", 0.7126, 0.25, 0.8233], ["S", "2e", 0.8903, 0.25, 0.062], ["S", "2e", 0.8951, 0.25, 0.6717], ["S", "4f", 0.5041, 0.0006, 0.2132]], "relaxed_in": "r²SCAN+rVV10", "starting_structure": "a calculated one from the Alexandria database"}, "ground_state": {"method": "r²SCAN+rVV10", "program": "our DFT code", "energy_above_hull_meV_per_atom": 48, "magnetic_order": "antiferromagnetic"}, "notes_on_the_results": {"notes": ["Part of Ac 6d lies far down, among the s bands, which pull its lower mark down to −13.0 eV, and can pull its centre too, which comes out at −5.05 eV, so neither is given as a value.", "Part of V 3d lies far down, among the s bands, which pull its lower mark down to −6.1 eV, so that isn't given as a value.", "The highest energy at which Cs 5p holds most of the states is −8.63 eV, and the next band begins 3.75 eV above that.", "The remaining notes are on the crystal's structure and ground state.", "The ground state's band edges weren't searched for again with spin–orbit coupling, so its gap with that may be too wide."]}, "run_times": {"this_property": ["Our DFT code, r²SCAN+rVV10 single point with density of states (28 atoms, 60 k-points, 252-point k-mesh for the density of states, spin-polarised): 16 min on 16 vCPUs (Intel Xeon)."]}}